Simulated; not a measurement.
{"formula": "Ca3Ga3SbSi2O14", "space_group": "P321", "property": "Mössbauer parameters", "of": {"nucleus": "121Sb"}, "method": {"name": "r²SCAN", "program": "dft", "known_error": "In our tests its isomer shifts missed 16 measured ones by 0.5 mm/s on average, and its quadrupole couplings missed 83 measured ones of various elements, three of them Sb's, by 10% in the median."}, "notes": ["The parameters are for atoms at rest. The coupling is eQVzz, for a tabulated quadrupole moment Q of −543 mb (Stone, IAEA, INDC(NDS)-0833, 2021).", "The isomer shift is against InSb, from the density at the nucleus by a straight line that is fitted to measured shifts. In our tests that line put InSb itself at +0.47 mm/s, and not at zero. How well it ranks similar crystals hasn't been tested.", "Spin–orbit coupling is left out, which can move the gradients at and beside Sb. In our tests it moved some heavy elements' by next to nothing, and Bi's in Bi₂Se₃ by over half.", "The remaining notes are on the crystal's structure and ground state.", "The gap in r²SCAN is typically 20 to 30% too narrow, by our tests."], "values": {"sites": {"Sb": {"isomer_shift_mm_per_s": 8.34, "quadrupole_coupling_mm_per_s": 1.64, "Vzz_1e21_V_per_m2": -3.75, "asymmetry": 0, "Vzz_axis": "along c"}}}, "structure": {"cell": {"a": 8.099, "c": 4.994}, "sites": [["Ca", "3e", 0.4265, 0, 0], ["Ga", "3f", 0.7467, 0, 0.5], ["Sb", "1a", 0, 0, 0], ["Si", "2d", "1/3", "2/3", 0.4512], ["O", "2d", "1/3", "2/3", 0.7712], ["O", "6g", 0.0857, 0.2256, 0.7661], ["O", "6g", 0.156, 0.68, 0.3128]], "relaxed_in": "r²SCAN", "starting_structure": "a calculated one from the Materials Cloud three-dimensional crystals database, as copied in the data set Massive Atomic Diversity"}, "ground_state": {"method": "r²SCAN", "program": "dft", "energy_above_hull_meV_per_atom": 0, "magnetic_order": "none"}, "notes_on_the_results": {"notes": ["By Löwdin's projections, Sb's valence shell holds 0.95 s and 1.75 p electrons, of which the p orbital along the axis of Vzz holds 0.59 electrons, and the two across it 0.58 each on average. These counts move charge from anions to cations, so they compare only between sites with like neighbours, and to about 0.03 electron. So small an imbalance says little about the gradient. In a few test crystals an s electron was worth about −19 mm/s of shift, and a p electron +1."]}, "run_times": {"this_property": ["r²SCAN single point with electric field gradients (23 atoms, 180 k-points): 18 s on 4 vCPUs (AMD EPYC).", "r²SCAN single point (23 atoms, 180 k-points): 28 s on 4 vCPUs (AMD EPYC).", "Together these used 3.1 vCPU-minutes."]}}